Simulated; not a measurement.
{"formula": "Ag3SF", "space_group": "P2_1/c", "property": "electric field gradients and quadrupole couplings", "method": {"name": "r²SCAN", "program": "dft", "known_error": "In our tests on 74 crystals, 83 quadrupole couplings of various elements lay typically 10% from the measured ones, and within 25% four times in five, though small ones can be far off."}, "notes": ["The gradients are for atoms at rest. Vzz is the tensor's principal value of largest size. A coupling is the size of eQVzz/h, for the isotope's tabulated quadrupole moment Q (Stone, IAEA, INDC(NDS)-0833, 2021). A site's number counts its element's sites in the structure's order.", "The remaining notes are on the crystal's structure and ground state.", "r²SCAN puts Cu's and Ag's filled d levels too high, so such a compound's gap is typically 0.6 to 1.1 eV too narrow, and can close."], "caution": "Some of these results are doubtful; see the notes after them.", "values": {"sites": {"Ag1": {"Vzz_1e21_V_per_m2": -11.0, "asymmetry": 0.99}, "Ag2": {"Vzz_1e21_V_per_m2": -6.4, "asymmetry": 0.28}, "Ag3": {"Vzz_1e21_V_per_m2": 7.68, "asymmetry": 0.86}, "S": {"Vzz_1e21_V_per_m2": 5.09, "asymmetry": 0.96, "Vzz_axis": "at 79° to its shortest bond (to Ag)", "isotope": "33S", "quadrupole_coupling_size_MHz": 8.55, "highest_NQR_line_MHz": 4.89}, "F": {"Vzz_1e21_V_per_m2": 4.61, "asymmetry": 0.83}}}, "structure": {"cell": {"a": 6.659, "b": 6.384, "c": 9.204, "beta": 117.82}, "sites": [["Ag", "4e", 0.0272, 0.1049, 0.2517], ["Ag", "4e", 0.3019, 0.1903, 0.0632], ["Ag", "4e", 0.3685, 0.6224, 0.0403], ["S", "4e", 0.3024, 0.1127, 0.7952], ["F", "4e", 0.151, 0.6523, 0.5854]], "relaxed_in": "r²SCAN", "starting_structure": "a calculated one from the Alexandria database"}, "ground_state": {"method": "r²SCAN", "program": "dft", "energy_above_hull_meV_per_atom": 7, "magnetic_order": "none"}, "notes_on_the_results": {"notes": ["By Löwdin's projections, S's p orbital along the axis of Vzz holds 1.56 electrons, and the two across it 1.66 each on average. These counts move charge from anions to cations, so they compare only between sites with like neighbours, and to about 0.03 electron. In our tests an imbalance of under 0.2 electron followed the gradient poorly.", "Where the asymmetry is near 1, Vzz's sign and axis say little."]}, "run_times": {"this_property": ["r²SCAN single point with electric field gradients (20 atoms, 120 k-points): 14 s on 16 vCPUs (Intel Xeon).", "r²SCAN single point (20 atoms, 120 k-points): 12 s on 16 vCPUs (AMD EPYC).", "Together these used 6.9 vCPU-minutes."]}}